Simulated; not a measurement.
{"formula": "Ca3Pd7As4", "space_group": "C2/m", "property": "electric field gradients and quadrupole couplings", "method": {"name": "r²SCAN", "program": "dft", "known_error": "In our tests on 74 crystals, 83 quadrupole couplings of various elements lay typically 10% from the measured ones, and within 25% four times in five, though small ones can be far off."}, "notes": ["The gradients are for atoms at rest. Vzz is the tensor's principal value of largest size. A coupling is the size of eQVzz/h, for the isotope's tabulated quadrupole moment Q (Stone, IAEA, INDC(NDS)-0833, 2021). A site's number counts its element's sites in the structure's order."], "caution": "Some of these results are doubtful; see the notes after them.", "values": {"sites": {"Ca1": {"Vzz_1e21_V_per_m2": -1.8, "asymmetry": 0.23, "isotope": "43Ca", "quadrupole_coupling_size_MHz": 1.77, "highest_NQR_line_MHz": 0.377}, "Ca2": {"Vzz_1e21_V_per_m2": 0.69, "asymmetry": 0.37, "isotope": "43Ca", "quadrupole_coupling_size_MHz": 0.684, "highest_NQR_line_MHz": 0.144}, "Pd1": {"Vzz_1e21_V_per_m2": null}, "Pd2": {"Vzz_1e21_V_per_m2": null}, "Pd3": {"Vzz_1e21_V_per_m2": null}, "Pd4": {"Vzz_1e21_V_per_m2": null}, "As1": {"Vzz_1e21_V_per_m2": -9.31, "asymmetry": 0.19, "Vzz_axis": "along c", "isotope": "75As", "quadrupole_coupling_size_MHz": 70.0, "highest_NQR_line_MHz": 35.2}, "As2": {"Vzz_1e21_V_per_m2": 3.51, "asymmetry": 0.29, "Vzz_axis": "at 56° to its shortest bond (to Pd)", "isotope": "75As", "quadrupole_coupling_size_MHz": 26.4, "highest_NQR_line_MHz": 13.4}}}, "structure": {"cell": {"a": 15.755, "b": 4.126, "c": 9.575, "beta": 125.65}, "sites": [["Ca", "2a", 0, 0, 0], ["Ca", "4i", 0.3279, 0, 0.3306], ["Pd", "2c", 0, 0, 0.5], ["Pd", "4i", 0.1724, 0, 0.421], ["Pd", "4i", 0.3038, 0, 0.9695], ["Pd", "4i", 0.4879, 0, 0.7192], ["As", "4i", 0.1064, 0, 0.8215], ["As", "4i", 0.333, 0, 0.7341]], "relaxed_in": "r²SCAN", "starting_structure": "a calculated one from the Alexandria database"}, "ground_state": {"method": "r²SCAN", "program": "dft", "energy_above_hull_meV_per_atom": 2, "magnetic_order": "none"}, "notes_on_the_results": {"notes": ["In 10²¹ V/m², Vzz comes out as −7.74 (asymmetry 0.38) at Pd1, +2.49 (asymmetry 0.44) at Pd2, −1.65 (asymmetry 0.75) at Pd3 and −3.6 (asymmetry 0.02) at Pd4. That isn't given as a value, since it's what is left of large parts that cancel, on which our codes have disagreed.", "By Löwdin's projections, As1's p orbital along the axis of Vzz holds 1.33 electrons, and the two across it 1.21 each on average; As2's p orbital along the axis of Vzz holds 1.24 electrons, and the two across it 1.28 each on average. These counts move charge from anions to cations, so they compare only between sites with like neighbours, and to about 0.03 electron. In our tests an imbalance of under 0.2 electron followed the gradient poorly.", "At Ca1 and Ca2, a coarser mesh of k-points may change the gradient by up to a quarter, or by 0.04 × 10²¹ V/m² where it is small."]}, "run_times": {"this_property": ["r²SCAN single point with electric field gradients, 2 runs (14 atoms): 26 s (400 k-points) and 36 s (768 k-points) on 16 vCPUs (AMD EPYC).", "r²SCAN single point (14 atoms, 400 k-points): 35 s on 16 vCPUs (AMD EPYC).", "Together these used 26 vCPU-minutes."]}}